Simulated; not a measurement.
{"formula": "Zr2(AsO4)2(SO4)", "space_group": "Cc", "property": "band gap", "method": {"name": "HSE06, without phonons or spin–orbit coupling, but for the values that name the coupling", "program": "dft"}, "notes": ["Coordinates of k are in the reciprocal axes of the conventional cell."], "values": {"band_gap_eV": 6.5, "gap_type": "indirect, but nearly direct", "valence_top_at": "Γ", "conduction_bottom_at": "zone-boundary point k = (1, 0, 0)", "least_direct_gap_eV": 6.51, "least_direct_gap_at": "zone-boundary point k = (1, 0, 0)", "band_gap_with_spin_orbit_eV": 6.48}, "structure": {"cell": {"a": 15.837, "b": 9.092, "c": 9.525, "beta": 124.76}, "sites": [["Zr", "4a", 0, 0.2485, 0], ["Zr", "4a", 0.2227, 0.2493, 0.6481], ["As", "4a", 0.1065, 0.032, 0.8182], ["As", "4a", 0.253, 0.3945, 0.3323], ["S", "4a", 0.4692, 0.1085, 0.8229], ["O", "4a", 0.0233, 0.0709, 0.1476], ["O", "4a", 0.0377, 0.1417, 0.8588], ["O", "4a", 0.0625, 0.3224, 0.4693], ["O", "4a", 0.1433, 0.3247, 0.1662], ["O", "4a", 0.1772, 0.1351, 0.7772], ["O", "4a", 0.1857, 0.0751, 0.486], ["O", "4a", 0.2591, 0.3742, 0.5121], ["O", "4a", 0.2568, 0.4256, 0.8017], ["O", "4a", 0.3484, 0.3028, 0.3446], ["O", "4a", 0.3789, 0.1775, 0.8056], ["O", "4a", 0.4684, 0.0496, 0.3555], ["O", "4a", 0.4634, 0.1274, 0.6647]], "relaxed_in": "r²SCAN", "starting_structure": "a guess, made by putting other elements into another crystal's structure, and relaxing or resizing it with learned potentials"}, "ground_state": {"method": "r²SCAN", "program": "dft", "energy_above_hull_meV_per_atom": 0, "band_gap_eV": 5.25, "magnetic_order": "none"}, "notes_on_the_results": {"notes": ["The gap with spin–orbit coupling is HSE06's, less the 0.02 eV that the coupling takes from the gap in r²SCAN on this structure."], "on_the_method": {"known_error": "In our tests on 19 crystals other than halides to which it gave over 6 eV, HSE06 missed the measured gap, mostly an edge of absorption, by 0.65 eV on average, and was usually too narrow."}}, "run_times": {"this_property": ["HSE06 single point with band energies (34 atoms, 2×2×2 k-mesh, bands at 3 k-points): 77 s on 16 vCPUs (Intel Xeon).", "r²SCAN+SOC single point with band energies (34 atoms, 16 k-points, with a search for the band edges over many further k-points): 2.6 min on 16 vCPUs (AMD EPYC).", "Together these used 63 vCPU-minutes.", "Of these, the runs added for a study of the band edges with spin–orbit coupling (methods run: r²SCAN+SOC) used 42 vCPU-minutes.", "A calculation may also rest on runs that weren't added for it."]}}